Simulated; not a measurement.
{"formula": "BaPdZn2", "space_group": "R-3m", "property": "electric field gradients and quadrupole couplings", "method": {"name": "r²SCAN", "program": "our DFT code", "known_error": "In our tests on 74 crystals, 83 quadrupole couplings of various elements lay typically 10% from the measured ones, and within 25% four times in five, though small ones can be far off."}, "notes": ["The gradients are for atoms at rest. Vzz is the tensor's principal value of largest size. A coupling is the size of eQVzz/h, for the isotope's tabulated quadrupole moment Q (Stone, IAEA, INDC(NDS)-0833, 2021).", "The gradient at Pd is what is left of large parts that cancel. In our repeats of gradients over 0.3 × 10²¹ V/m² that passed our other checks, our DFT code's and VASP's sizes differed by over a quarter at 3 of 36 sites of Pd and 12 of 55 of Pt."], "caution": "Some of these results are doubtful; see the notes after them.", "values": {"sites": {"Ba": {"Vzz_1e21_V_per_m2": -10.9, "asymmetry": 0.0, "isotope": "137Ba", "quadrupole_coupling_size_MHz": 62.2, "highest_NQR_line_MHz": 31.1}, "Pd": {"Vzz_1e21_V_per_m2": 5.98, "asymmetry": 0.0, "isotope": "105Pd", "quadrupole_coupling_size_MHz": 95.4, "highest_NQR_line_MHz": 28.6}, "Zn": {"Vzz_1e21_V_per_m2": 8.64, "asymmetry": 0.0, "Vzz_axis": "along c", "isotope": "67Zn", "quadrupole_coupling_size_MHz": 25.5, "highest_NQR_line_MHz": 7.65}}}, "structure": {"cell": {"a": 4.415, "c": 17.154}, "sites": [["Ba", "3a", 0, 0, 0], ["Pd", "3b", 0, 0, 0.5], ["Zn", "6c", 0, 0, 0.1929]], "relaxed_in": "r²SCAN", "starting_structure": "a calculated one from the Alexandria database"}, "ground_state": {"method": "r²SCAN", "program": "our DFT code", "energy_above_hull_meV_per_atom": 10, "magnetic_order": "none"}, "notes_on_the_results": {"notes": ["At Ba and Pd, a coarser mesh of k-points may change the gradient by up to a quarter, or by 0.04 × 10²¹ V/m² where it is small.", "The remaining notes are on the crystal's structure and ground state.", "The crystal lies 10 meV per atom above another structure of this formula, one from OQMD in space group Cmcm."]}, "run_times": {"this_property": ["Our DFT code, r²SCAN single point with electric field gradients, 2 runs (4 atoms): 11 s (5,324 k-points) and 35 s (12,800 k-points) on 16 vCPUs (Intel Xeon)."]}}